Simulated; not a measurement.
{"formula": "BaRh2BiSb", "space_group": "P2_1/m", "property": "band gap", "method": {"name": "HSE06, without phonons or spin–orbit coupling", "program": "dft", "known_error": "In our tests HSE06 closed several narrow gaps, of up to 0.3 eV, and an optical one of 0.75 eV. A zero can also be false where the real crystal has a lower symmetry."}, "values": {"band_gap_eV": 0.0, "band_gap_with_spin_orbit_eV": null}, "structure": {"cell": {"a": 4.81, "b": 4.762, "c": 10.533, "beta": 91.28}, "sites": [["Ba", "2e", 0.2435, 0.25, 0.2423], ["Rh", "2e", 0.2596, 0.25, 0.6349], ["Rh", "2e", 0.796, 0.25, 0.0042], ["Bi", "2e", 0.7522, 0.25, 0.5004], ["Sb", "2e", 0.277, 0.25, 0.8869]], "relaxed_in": "r²SCAN", "starting_structure": "a calculated one from the Open Quantum Materials Database"}, "ground_state": {"method": "r²SCAN", "program": "dft", "energy_above_hull_meV_per_atom": 26, "band_gap_eV": 0.0, "band_gap_with_spin_orbit_eV": 0.0, "magnetic_order": "none"}, "notes_on_the_results": {"notes": ["HSE06 with spin–orbit coupling wasn't run, since so plain a metal would have no gap with it either."]}, "run_times": {"this_property": ["HSE06 single point with band energies (10 atoms, 64 k-points, bands at 6 k-points): 45 s on 16 vCPUs (AMD EPYC)."]}}